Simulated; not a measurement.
{"formula": "CdSc2S4", "space_group": "Fd-3m", "property": "an insulator's quasiparticle gap, as photoemission measures it", "method": {"name": "a repeat of G₀W₀, starting from the crystal as relaxed in r²SCAN", "program": "VASP 6.6.1", "settings": {"start": "r²SCAN"}, "as_run": ["G₀W₀ was repeated only on a coarser k-mesh and with the smaller bases, with no estimate of the repeat's own error. The corrections for finer meshes and for the largest basis are our DFT code's in both results, and are unchecked."], "by_quantity": ["band gap, least direct gap: G₀W₀ from r²SCAN"], "the_first_calculation_in_general": "One step of many-body perturbation theory corrects a starting functional's band edges for screened exchange and correlation. Excitons, phonons and spin–orbit coupling, which usually lower absorption edges, are left out. Started from r²SCAN it averaged 0.1 eV above 24 simple solids' measured gaps, and started from HSE06 0.3, scattering by 0.2. From r²SCAN, shallow filled d levels left gaps too narrow, by 1.4 eV in CuCl and 0.5 in ZnO, probably partly because our basis is incomplete. Our DFT code calculates the quasiparticle levels. Our own scripts extrapolate them in plane waves and k-points, interpolate the corrections onto the crystal's denser bands, and for heavy atoms may estimate spin–orbit coupling from its effect in r²SCAN."}, "notes": ["VASP repeated G₀W₀ from r²SCAN on the ground state's structure, with its own PAW files, on 1 k-point. VASP also repeated the runs that extrapolate the basis, up to a cutoff of 165 eV in the screening, on a coarse mesh. The corrections for finer meshes and higher cutoffs are our DFT code's."], "caution": "Some of these results are doubtful; see the notes after them.", "values": {"band_gap_by_G₀W₀_from_r²SCAN_in_eV": 2.56, "least_direct_gap_by_G₀W₀_from_r²SCAN_in_eV": 2.56, "excess_of_the_least_direct_gap_over_the_band_gap_by_G₀W₀_from_r²SCAN_in_eV": 0}, "structure": {"origin_choice": 2, "cell": {"a": 10.774}, "sites": [["Cd", "8a", 0.125, 0.125, 0.125], ["Sc", "16d", 0.5, 0.5, 0.5], ["S", "32e", 0.2603, 0.2603, 0.2603]], "relaxed_in": "r²SCAN", "starting_structure": "a calculated one from the Materials Project"}, "notes_on_the_results": {"notes": ["Band gap by G₀W₀: 2.56 eV with VASP's runs in place of those of our DFT code, against 2.46 from our DFT code alone.", "G₀W₀ was repeated only on a coarser k-mesh and with the smaller bases, with no estimate of the repeat's own error. The corrections for finer meshes and for the largest basis are our DFT code's in both results, and are unchecked."]}, "run_times": {"this_calculation": ["VASP, G₀W₀@r²SCAN quasiparticle energies with their ground state, 2 runs (14 atoms, 1 k-point): 2.5 min (768 bands, 100 eV screening cutoff) and 3.0 min (832 bands, 105 eV screening cutoff) on 16 vCPUs (AMD EPYC).", "VASP, G₀W₀@r²SCAN quasiparticle energies with their ground state (14 atoms, 1 k-point, 1,560 bands, 165 eV screening cutoff): 4.1 min on 60 vCPUs (AMD EPYC).", "Together these used 5.6 vCPU-hours."]}}